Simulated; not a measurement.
{"fragment": "CH3C(O)NCH", "formula": "C3H4NO", "face": "Cu(111)", "about": "Part of a network of reactions for the thermal atomic layer deposition of Cu on itself. The slab was cut from the crystal at rev-vdW-DF2's lattice (a = 3.608 Å), and is 6.2 Å thick, with its lowest 50% of atoms held. In rev-vdW-DF2's tests of this slab with Cl, CO and an adatom, a finer k-mesh than the energies' moved an energy of adsorption by up to 0.02 eV (1.4%), a wider cell (where the site was the same) by 0.03 eV (2.2%), and more held layers by 0.04 eV (3.0%), where the percentages are of those energies' mean size.", "method": "Plane-wave PAW DFT. rev-vdW-DF2 made the structures and vibrations, from starts that learned potentials proposed, and r²SCAN+rVV10, optB88-vdW and RPBE are single points on those structures. optB88-vdW is close kin to rev-vdW-DF2, so their agreement shows little, and RPBE has no dispersion, so it binds large fragments too weakly. A star marks what is adsorbed. Each fragment is alone in its cell on a clean face, where a film that grows is crowded and rough. Energies are electronic, with no zero-point energy unless they say so. The slab is Cu64, with its lowest 32 atoms held, in a cell of 0.90 nm² by 25 Å, with a dipole correction. Its k-mesh is 2×2 shifted for structures and 4×4 shifted for energies, which are extrapolated from a Gaussian smearing of 0.2 eV. Each energy had a search for lower electronic states. rev-vdW-DF2's also tested for a magnet, and the other methods have spin only where it found one. Free molecules and solids were relaxed in rev-vdW-DF2 too, in cells and meshes of their own, and each method has one cutoff for them and the slab. Atoms count as bonded within 1.22 times the sum of their covalent radii plus 0.1 Å, and hollows of different stacking aren't told apart. Wavenumbers are with the slab held still, so by the reduced mass the stretch of a bond to one of its atoms is too low, by up to about half where that atom is much the lighter.", "search": "The learned potential PET-MAD relaxed 112 starts, which were made by docking it at random sites. It then tried 96 changes to the lowest. Another learned potential relaxed 144 more starts. DFT relaxed 5 of the proposed structures.", "known_errors": ["Against 9 binding energies of H, O and small molecules on Ru, Rh and Ir, derived from measurements, the mean absolute error was 0.33 eV (29% of the mean size) in rev-vdW-DF2, 0.49 (43%) in r²SCAN+rVV10, 0.33 (29%) in optB88-vdW and 0.29 (25%) in RPBE. In rev-vdW-DF2, all of them were too strong. RPBE's error is mostly that of NH₃ and two alkanes, which it binds too weakly or not at all. In rev-vdW-DF2, 7 differences between them of over 0.2 eV (0.61 on average) were 25% off, and 100% had the right sign. So rev-vdW-DF2 missed our pass mark (0.2 eV and 25%, with differences under 50% off and 85% right in sign). Trends between faces are barely tested. No measured case had a halogen, a precursor or a large ligand, or was on Mo or a compound.", "A random 75 early fragments were searched again, about three times as hard and from another seed. In rev-vdW-DF2 that found a state over 0.1 eV lower (3% of a mean formation energy) in 6 of them, by at most 0.8 eV. The larger ones among them had had about 50 to 65 starts on PET-MAD, where later ones have 112."], "formation_energy_eV": {"reaction": "3 CH4(g) + NH3(g) + H2O(g) → CH3C(O)NCH* + 6.5 H2(g)", "rev-vdW-DF2": 4.6, "r²SCAN+rVV10": 4.8, "optB88-vdW": 4.49, "RPBE": 6.14, "range": "1.65 eV, 33% of their mean size (0.31 eV without RPBE)", "signs": "agree"}, "in_rev-vdW-DF2": {"bonded": "C to 2 Cu; N to 2 Cu; O to 1 Cu", "bonds_to_the_slab_Å": {"C1–Cu(s)": [1.93, 2.19], "N3–Cu(s)": [2.03, 2.17], "O9–Cu(s)": [2.15]}, "own_bonds_Å": {"C1–H2": 1.1, "C1–N3": 1.36, "N3–C4": 1.39, "C4–C5": 1.5, "C5–H6": 1.1, "C5–H7": 1.09, "C5–H8": 1.1, "C4–O9": 1.25}, "bader_charge_e": -0.68, "bader_charges_e": {"C1": 0.18, "H2": 0.04, "N3": -1.17, "C4": 1.25, "C5": 0.02, "H6": 0.04, "H7": 0.05, "H8": 0.04, "O9": -1.11}, "work_function_eV": {"clean": 5.02, "with_it": 4.03}, "d_band_centre_of_the_bonded_atoms_when_clean_eV": -2.44, "largest_move_of_a_slab_atom_Å": 0.15, "wavenumbers_cm-1": "63 99 115 128 156 189 226 256 462 535 568 624 727 821 969 1007 1203 1209 1262 1341 1409 1424 1545 2935 2942 3008 3070", "poses_and_their_eV_above_it_on_the_structures_mesh": [["C to 2 Cu; N to 2 Cu; O to 1 Cu", 0.0], ["C to 2 Cu; N to 2 Cu; O to 1 Cu", 0.02], ["C to 2 Cu; N to 1 Cu; O to 1 Cu", 0.11], ["C to 2 Cu; N to 1 Cu", 0.12], ["C to 1 Cu; O to 1 Cu", 0.22]], "structure_Å": "C1 0.00 0.00 1.60; H2 0.66 -0.23 2.46; N3 -0.63 1.21 1.63; C4 -0.49 2.20 2.59; C5 -0.19 1.82 4.01; H6 0.86 1.47 4.07; H7 -0.31 2.69 4.66; H8 -0.83 0.99 4.34; O9 -0.63 3.38 2.24; Cu(s) -0.51 -1.06 0.08; Cu(s) 0.80 1.27 0.01; Cu(s) -1.86 1.35 0.03; Cu(s) -0.53 3.59 0.10"}, "run_times": ["a search for a fragment's poses with the learned potential PET-MAD (73 atoms): 891 s on 16 vCPUs (Intel Xeon).", "relaxations with a learned potential, and not DFT (73 atoms): 28 s on one shared H100.", "rev-vdW-DF2 relaxation of a slab, 6 runs (64 to 73 atoms): 33 to 637 s each on 16 vCPUs (AMD EPYC, Intel Xeon).", "rev-vdW-DF2 single point on a slab, with a search for lower electronic states, 3 runs (64 to 73 atoms): 22 to 457 s each on 16 vCPUs (AMD EPYC).", "r²SCAN+rVV10 single point on a slab, with a search for lower electronic states, 2 runs (64 to 73 atoms): 210 to 312 s each on 16 vCPUs (AMD EPYC).", "optB88-vdW single point on a slab, with a search for lower electronic states, 2 runs (64 to 73 atoms): 73 to 219 s each on 16 vCPUs (Intel Xeon).", "RPBE single point on a slab, with a search for lower electronic states, 2 runs (64 to 73 atoms): 50 to 61 s each on 16 vCPUs (AMD EPYC).", "rev-vdW-DF2 force constants of an adsorbate by finite differences in the DFT code, 2 runs (73 atoms): 481 to 606 s each on 16 vCPUs (Intel Xeon)."]}